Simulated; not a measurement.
{"formula": "InAl7N8", "space_group": "Cm", "property": "a dopant's or impurity's charge states, levels and formation energy", "of": {"defect": "Co on Al's site", "site": ["Al", "4b", 0.2497, 0.2528, 0.5039]}, "series": ["Guests on Al's site in InAl7N8 (Cm)", "Co on Al's site in different crystals"], "results": {"r²SCAN": {"method": {"name": "r²SCAN supercell at one k-point, searched from several starting structures in PBEsol, corrected for its size, and set against HSE06's band edges, with the energies of the states that are stable or nearly so from a larger supercell of 128 atoms", "program": "VASP 6.6.1 for the supercells and the alignment of the band edges, and our DFT code for the host's permittivities, gap in HSE06 and competing phases, with our own scripts for the search, the relaxations and the size correction", "known_error": "As it's run here, against 45 measured levels of 3d metals on a site (19 in Si or Ge), this method was 0.21 eV off on average, or 17% of the gap (101% at worst), and mostly too high, where guessing mid-gap is 24% off. Any that it didn't find in the gap (8) count as at its edge. That missed our pass mark, since it often mistook the change from one guest to another. As it's run here, 30 levels of 3d metals were 0.19 eV from measured ones on average, or 22% of their mean depth, and mostly too high. Any that it didn't find in the gap (1) count as at its edge. The tests of the method as it's run here weren't blind: the calculation, and our rules for which values count, were refined after results on those cases had been seen, though nothing was fitted to them. With earlier builds and no larger supercell, a blind test passed our mark on 28 levels of Ti to Cu, nearly all in tetrahedral semiconductors, whose depths were 0.18 eV from measured ones on average (21% of the mean depth), though both in gaps of over 3.5 eV were 0.8 eV too high. Formation energies were checked only for 8 interstitial 3d metals in Si, and were 0.43 eV (16%) from measured ones on average, and mostly too low.", "formation_energies": "They are VASP's, all lowered by 0.09 eV, which is our DFT code's difference from it on single points at a charge of 0, each with its own elements. That is because VASP's PAW files here are lighter."}, "values": {"host_band_gap_in_HSE06_eV": 4.53, "stable_charges": [2, 1, 0, -1], "transition_levels": [{"charges": "+2/+1", "above_valence_band_eV": 0.5, "below_conduction_band_eV": 4.03}, {"charges": "+1/0", "above_valence_band_eV": 1.05, "below_conduction_band_eV": 3.48}, {"charges": "0/-1", "above_valence_band_eV": 2.48, "below_conduction_band_eV": 2.06}], "formation_energy_with_fermi_level_at_valence_band_top_eV": {"+3": 0.38, "+2": 0.0, "+1": 0.5, "0": 1.55, "-1": 4.03, "-2": 9.04}, "formation_energy_with_fermi_level_in_mid_gap_eV": 1.55, "growth_for_these_energies": {"chemical_potentials_from_elements_at_0_K_eV": {"Co": -0.07, "Al": -3.06}, "in_equilibrium_with": ["the phases into which the crystal would decompose, in its place", "elemental In", "solid CoIn₃ from the Materials Project", "solid InN from the Materials Project", "solid AlN from the Materials Project"]}, "unpaired_electrons": {"+2": 0, "+1": null, "0": 4, "-1": 3}, "capture_of_a_carrier": {"charge_before": -1, "captures": "hole", "zero_phonon_line_eV": 2.47, "relaxation_energy_eV": 0.49, "mean_phonon_energy_meV": 81, "huang_rhys_factor": 6.0, "classical_barrier_to_nonradiative_capture_eV": 2.01, "emission_peak_if_radiative_eV": 1.99, "emission_width_at_300_K_eV": 0.49}}, "bader_charges": {"method": "Bader's partition of r²SCAN's density in our DFT code, on VASP's structures and spins, in units of e. They are usually much smaller than formal charges.", "by_the_cell's_charge": {"+2": {"guest": 1.31, "atom_that_it_replaces": 2.5, "nearest_neighbours": [{"element": "N", "count": 4, "mean_charge": -1.77, "in_the_perfect_crystal": -2.38}]}, "+1": {"guest": 1.45, "atom_that_it_replaces": 2.5, "nearest_neighbours": [{"element": "N", "count": 4, "mean_charge": -1.98, "in_the_perfect_crystal": -2.38}]}, "0": {"guest": 1.33, "atom_that_it_replaces": 2.5, "nearest_neighbours": [{"element": "N", "count": 4, "mean_charge": -2.1, "in_the_perfect_crystal": -2.38}]}, "−1": {"guest": 1.07, "atom_that_it_replaces": 2.5, "nearest_neighbours": [{"element": "N", "count": 4, "mean_charge": -2.2, "in_the_perfect_crystal": -2.38}]}}}, "second_code": {"method": "Our DFT code repeated the stable states in r²SCAN as single points on VASP's structures and spins, with its own PAW files and its own energies of the elements. It then searched each for a lower electronic state, with the spin free and the atoms held. The structures, the band edges, any change in a larger supercell and any hydrogen-like estimate are taken from the first calculation, so those aren't checked.", "levels_above_valence_band": {"(+2/+1)": {"VASP_eV": 0.5, "dft_eV": 0.51, "difference_as_percent_of_the_gap": 0.3}, "(+1/0)": {"VASP_eV": 1.05, "dft_eV": 1.07, "difference_as_percent_of_the_gap": 0.4}, "(0/−1)": {"VASP_eV": 2.48, "dft_eV": 2.49, "difference_as_percent_of_the_gap": 0.3}}, "formation_energy_from_the_elements_in_mid_gap": {"VASP_eV": 4.62, "dft_eV": 4.54, "difference_as_percent": -1.9}, "search_by_charge": {"+2": "It found no state more than 0.05 eV lower.", "+1": "It found no state more than 0.05 eV lower.", "0": "It found no state more than 0.05 eV lower.", "−1": "It found no state more than 0.05 eV lower."}}}, "HSE06": {"method": {"name": "HSE06 supercell at one k-point, with the atoms relaxed from where r²SCAN left them after a search in PBEsol, and also from where the other hybrid did, and corrected for its size, with r²SCAN's changes of energy in a larger supercell of 128 atoms", "program": "Our DFT code, after the semilocal runs in VASP 6.6.1, with our own scripts for the search, the relaxations and the size correction", "known_error": "As it's run here, against 45 measured levels of 3d metals on a site (19 in Si or Ge), this method was 0.18 eV off on average, or 16% of the gap (101% at worst), where guessing mid-gap is 24% off. Any that it didn't find in the gap (7) count as at its edge. That missed our pass mark, since it often mistook the change from one guest to another. As it's run here, 30 levels of 3d metals were 0.18 eV from measured ones on average, or 21% of their mean depth. Any that it didn't find in the gap (5) count as at its edge. The tests of the method as it's run here weren't blind: the calculation, and our rules for which values count, were refined after results on those cases had been seen, though nothing was fitted to them."}, "values": {"host_band_gap_eV": 4.54, "stable_charges": [1, 0, -1], "transition_levels": [{"charges": "+1/0", "above_valence_band_eV": 0.43, "below_conduction_band_eV": 4.11}, {"charges": "0/-1", "above_valence_band_eV": 2.06, "below_conduction_band_eV": 2.48}], "capture_of_a_carrier": {"charge_before": 0, "captures": "electron", "zero_phonon_line_eV": 2.48, "relaxation_energy_eV": 0.59, "mean_phonon_energy_meV": 86, "huang_rhys_factor": 6.9, "classical_barrier_to_nonradiative_capture_eV": 1.49, "emission_peak_if_radiative_eV": 1.88, "emission_width_at_300_K_eV": 0.55}}}, "DD-RSH-CAM": {"method": {"name": "DD-RSH-CAM supercell at one k-point, with the atoms relaxed from where r²SCAN left them after a search in PBEsol, and also from where the other hybrid did, and corrected for its size, with r²SCAN's changes of energy in a larger supercell of 128 atoms", "program": "Our DFT code, after the semilocal runs in VASP 6.6.1, with our own scripts for the search, the relaxations and the size correction", "known_error": "As it's run here, against 42 measured levels of 3d metals on a site (19 in Si or Ge), this method was 0.23 eV off on average, or 19% of the gap (89% at worst), where guessing mid-gap is 24% off. Any that it didn't find in the gap (7) count as at its edge. That missed our pass mark, since it often mistook the change from one guest to another. It gave no value for 3 more. As it's run here, 27 levels of 3d metals were 0.44 eV from measured ones on average, or 51% of their mean depth. We count that as a miss. Any that it didn't find in the gap (7) count as at its edge. It gave no value for 3 more, which may be the harder ones. The tests of the method as it's run here weren't blind: the calculation, and our rules for which values count, were refined after results on those cases had been seen, though nothing was fitted to them."}, "values": {"host_band_gap_eV": 5.22, "stable_charges": [1, 0, -1], "transition_levels": [{"charges": "+1/0", "above_valence_band_eV": 0.45, "below_conduction_band_eV": 4.76}, {"charges": "0/-1", "above_valence_band_eV": 2.41, "below_conduction_band_eV": 2.81}], "capture_of_a_carrier": {"charge_before": 0, "captures": "electron", "zero_phonon_line_eV": 2.81, "relaxation_energy_eV": 0.74, "mean_phonon_energy_meV": 88, "huang_rhys_factor": 8.4, "classical_barrier_to_nonradiative_capture_eV": 1.44, "emission_peak_if_radiative_eV": 2.07, "emission_width_at_300_K_eV": 0.62}}}}, "agreement": "The functionals r²SCAN, HSE06 and DD-RSH-CAM agree that this defect can turn positive (a donor level) or negative (an acceptor level), but not on its charges: in r²SCAN it is stable at a charge of +2, +1, 0 and −1; in HSE06 and DD-RSH-CAM at +1, 0 and −1. A level counts here however deep it is, and needn't dope the crystal. Of the levels that can be compared, (+1/0) differs most: r²SCAN, HSE06 and DD-RSH-CAM put it 23%, 9% and 9% of the way up their gaps, and differ by 14% of the gap. These results aren't independent: the hybrids start from r²SCAN's structures and spins, or from each other's, and try no other charge, and r²SCAN takes HSE06's band edges. At a charge of +2 their spins differ, with a net moment of 0 μB in r²SCAN, 0 μB in HSE06 and 2 μB in DD-RSH-CAM. At a charge of +1 their spins differ, with a net moment of 5 μB in r²SCAN, 5 μB in HSE06 and 3 μB in DD-RSH-CAM.", "formation_energy_from_the_elements_in_mid_gap": {"about": "The guest comes from its element at 0 K, and any atom that it replaces returns to its own, so no compound limits their chemical potentials. The Fermi level is in the middle of HSE06's gap, and each method has its own lowest charge there. The elements have r²SCAN's structures and magnetic orders in each method, but for weak moments and moves worth under 0.05 eV, and any change that r²SCAN found in a larger supercell is added in each. Unless it's noted otherwise, the r²SCAN and rev-vdW-DF2 values are VASP's, shifted by our DFT code's difference from it on single points in r²SCAN. The HSE06 value comes from the same code and supercells as its levels, with no dispersion forces. The rev-vdW-DF2 value comes from single points in VASP on r²SCAN's structures and spins, at each charge within 0.5 eV of the lowest in r²SCAN. HSE06's and rev-vdW-DF2's formation energies haven't been checked against measurements. The charge in mid-gap is 0 in r²SCAN, −1 in HSE06, 0 in rev-vdW-DF2. HSE06's value rests on elemental Co, and a hybrid is poorly suited to a magnetic metal.", "r²SCAN": {"program": "VASP, shifted towards our DFT code", "charge": 0, "energy_eV": 4.54}, "HSE06": {"program": "our DFT code", "charge": -1, "energy_eV": 3.67, "by_charge_with_fermi_level_at_valence_band_top_eV": {"+1": 3.44, "0": 3.87, "−1": 5.93}}, "rev-vdW-DF2": {"program": "VASP, shifted towards our DFT code", "charge": 0, "energy_eV": 4.97}, "agreement": {"on_the_sign": "they agree", "spread_eV": 1.3, "spread_as_percent_of_the_mean_size": 30}}, "explaining_quantities": {"about": "These are for the first supercell, and the charges that came out stable, except those whose energy is only an estimate. Each functional relaxes from the last one's structure, and stops once it's predicted to gain under 8 meV more (16 in r²SCAN, after its first step), so distances may be a few hundredths of an Å off its own minimum, or still the last one's. One k-point can split bonds that should be equal, by as much as 6% for a soft centre in a narrow gap, and so a splitting of that size doesn't show a real distortion. A guest's move off its site may be false too. Orbitals are Kohn–Sham ones at the supercell's one k-point, which misses the band edges, and count from that functional's own valence-band top with no correction for the cell's charge, so they aren't transition levels. The nearest atoms needn't all be bonded.", "host_band_edges_on_r²SCAN's_structure_with_the_mean_potentials_aligned": {"r²SCAN": {"valence_band_top_eV": 0.0, "conduction_band_bottom_eV": 3.81}, "HSE06": {"valence_band_top_eV": -0.63, "conduction_band_bottom_eV": 3.9}}, "host_static_permittivity_in_r²SCAN_principal_values": [8.3, 8.3, 9.5], "r²SCAN": {"moments_and_shares": "within VASP's atomic spheres", "nearest_atoms_of_the_replaced_atom_Å": {"N": [1.86, 1.87, 1.92, 1.92]}, "by_charge": {"+2": {"nearest_atoms_Å": {"N": [1.77, 1.78, 1.84, 1.86]}, "guest_off_its_site_Å": 0.02, "largest_move_of_a_host_atom_Å": 0.1, "the_cell's_moment_μB": 0, "highest_filled_orbital": {"eV": -0.13, "percent_on_the_guest": 30}, "lowest_empty_orbital": {"eV": 0.91, "percent_on_the_guest": 58}}, "+1": {"is_settled": false, "nearest_atoms_Å": {"N": [1.87, 1.89, 1.92, 1.94]}, "guest_off_its_site_Å": 0.02, "largest_move_of_a_host_atom_Å": 0.04, "the_cell's_moment_μB": 5, "moment_on_the_guest_μB": 3.02, "highest_filled_orbital": {"eV": 0.06, "percent_on_the_guest": 24}, "lowest_empty_orbital": {"eV": 0.81, "percent_on_the_guest": 80}}, "0": {"nearest_atoms_Å": {"N": [1.92, 1.93, 1.98, 1.98]}, "guest_off_its_site_Å": 0.02, "largest_move_of_a_host_atom_Å": 0.07, "the_cell's_moment_μB": 4, "moment_on_the_guest_μB": 2.83, "highest_filled_orbital": {"eV": 0.65, "percent_on_the_guest": 79}, "lowest_empty_orbital": {"eV": 1.62, "percent_on_the_guest": 83}}, "-1": {"nearest_atoms_Å": {"N": [1.98, 1.99, 2.04, 2.05]}, "guest_off_its_site_Å": 0.04, "largest_move_of_a_host_atom_Å": 0.15, "the_cell's_moment_μB": 3, "moment_on_the_guest_μB": 2.48, "highest_filled_orbital": {"eV": 1.88, "percent_on_the_guest": 86}, "lowest_empty_orbital": {"eV": 3.98, "percent_on_the_guest": 87}}}}, "HSE06": {"moments_and_shares": "Hirshfeld's and Voronoi's, in our DFT code", "nearest_atoms_of_the_replaced_atom_Å": {"N": [1.86, 1.87, 1.92, 1.92]}, "by_charge": {"+1": {"nearest_atoms_Å": {"N": [1.86, 1.88, 1.91, 1.93]}, "guest_off_its_site_Å": 0.01, "largest_move_of_a_host_atom_Å": 0.04, "the_cell's_moment_μB": 5, "moment_on_the_guest_μB": 3.17, "highest_filled_orbital": {"eV": -0.12, "percent_on_the_guest": 3}, "lowest_empty_orbital": {"eV": 2.22, "percent_on_the_guest": 69}}, "0": {"nearest_atoms_Å": {"N": [1.91, 1.92, 1.97, 1.97]}, "guest_off_its_site_Å": 0.02, "largest_move_of_a_host_atom_Å": 0.07, "the_cell's_moment_μB": 4, "moment_on_the_guest_μB": 2.99, "highest_filled_orbital": {"eV": 0.17, "percent_on_the_guest": 12}, "lowest_empty_orbital": {"eV": 3.13, "percent_on_the_guest": 78}}, "-1": {"nearest_atoms_Å": {"N": [1.99, 2.0, 2.05, 2.06]}, "guest_off_its_site_Å": 0.02, "largest_move_of_a_host_atom_Å": 0.15, "the_cell's_moment_μB": 3, "moment_on_the_guest_μB": 2.58, "highest_filled_orbital": {"eV": 0.91, "percent_on_the_guest": 63}, "lowest_empty_orbital": {"eV": 5.45, "percent_on_the_guest": 47}}}}, "DD-RSH-CAM": {"moments_and_shares": "Hirshfeld's and Voronoi's, in our DFT code", "nearest_atoms_of_the_replaced_atom_Å": {"N": [1.86, 1.87, 1.92, 1.92]}, "by_charge": {"+1": {"nearest_atoms_Å": {"N": [1.9, 1.93, 1.94, 1.95]}, "guest_off_its_site_Å": 0.06, "largest_move_of_a_host_atom_Å": 0.09, "the_cell's_moment_μB": 3, "moment_on_the_guest_μB": 3.19, "highest_filled_orbital": {"eV": -0.1, "percent_on_the_guest": 2}, "lowest_empty_orbital": {"eV": 1.63, "percent_on_the_guest": 7}}, "0": {"nearest_atoms_Å": {"N": [1.91, 1.92, 1.97, 1.98]}, "guest_off_its_site_Å": 0.01, "largest_move_of_a_host_atom_Å": 0.06, "the_cell's_moment_μB": 4, "moment_on_the_guest_μB": 3.29, "highest_filled_orbital": {"eV": -0.02, "percent_on_the_guest": 2}, "lowest_empty_orbital": {"eV": 5.07, "percent_on_the_guest": 77}}, "-1": {"nearest_atoms_Å": {"N": [2.01, 2.02, 2.07, 2.08]}, "guest_off_its_site_Å": 0.02, "largest_move_of_a_host_atom_Å": 0.16, "the_cell's_moment_μB": 3, "moment_on_the_guest_μB": 2.74, "highest_filled_orbital": {"eV": 0.52, "percent_on_the_guest": 11}, "lowest_empty_orbital": {"eV": 6.3, "percent_on_the_guest": 1}}}}}, "structure": {"host": {"relaxed_in": "r²SCAN", "relaxed_by": "our DFT code", "cell": {"a": 10.17, "b": 6.315, "c": 7.464, "beta": 132.77}, "sites": [["In", "2a", 0, 0, 0], ["Al", "2a", 0.0872, 0, 0.6678], ["Al", "2a", 0.5008, 0, 0.0076], ["Al", "2a", 0.5767, 0, 0.6676], ["Al", "4b", 0.2497, 0.2528, 0.5039], ["Al", "4b", 0.3373, 0.2498, 0.1753], ["N", "2a", 0.2086, 0, 0.0022], ["N", "2a", 0.277, 0, 0.6695], ["N", "2a", 0.6919, 0, 0.0059], ["N", "2a", 0.7506, 0, 0.6437], ["N", "4b", 0.0273, 0.2674, 0.1858], ["N", "4b", 0.439, 0.2528, 0.5054]], "starting_structure": "an ordered model of a disordered alloy, made by putting other elements into a structure from the Materials Project or the Crystallography Open Database and relaxing it with the learned potential PET-OMat"}, "defect_in_r²SCAN": {"supercell_vectors_Å": [[-5.07, 6.315, 5.478], [5.07, 6.315, -5.478], [-5.1, 6.315, -5.481]], "the_16_nearest_atoms_from_the_guest_by_charge_Å": {"+2": [["N", -0.62, 0.1, -1.66], ["N", -0.67, 1.49, 0.71], ["N", -0.54, -1.54, 0.86], ["N", 1.86, -0.01, -0.01], ["Al", -2.53, -1.59, 0.88], ["Al", 2.49, -1.65, 0.91], ["In", 0.05, 1.55, 2.73], ["Al", -2.58, -0.03, -1.79], ["Al", 0.05, 3.16, -0.05], ["Al", 2.56, -0.02, -1.86], ["Al", 0.03, 1.61, -2.74], ["Al", -2.65, 1.54, 0.88], ["N", -3.19, -0.04, 0.0], ["Al", 2.61, 1.6, 0.91], ["Al", 0.03, -1.58, 2.8], ["In", 0.03, -1.62, -2.78]], "+1, not settled": [["N", -0.67, 0.11, -1.75], ["N", -0.72, 1.58, 0.75], ["N", 1.92, 0.01, 0.0], ["N", -0.58, -1.61, 0.91], ["Al", 2.49, -1.61, 0.91], ["Al", -2.52, -1.59, 0.89], ["In", 0.02, 1.56, 2.72], ["Al", -2.58, -0.01, -1.8], ["Al", 2.55, -0.01, -1.84], ["Al", 0.0, 3.16, -0.02], ["Al", -0.01, 1.6, -2.74], ["Al", 2.6, 1.6, 0.91], ["N", -3.19, -0.03, 0.0], ["Al", -2.64, 1.57, 0.89], ["Al", -0.01, -1.59, 2.78], ["In", 0.01, -1.61, -2.78]], "0": [["N", -0.68, 0.13, -1.79], ["N", -0.75, 1.62, 0.74], ["N", 1.98, 0.0, 0.0], ["N", -0.57, -1.65, 0.93], ["Al", -2.49, -1.59, 0.89], ["Al", 2.5, -1.6, 0.89], ["In", 0.02, 1.56, 2.68], ["Al", -2.56, 0.0, -1.81], ["Al", 2.56, -0.01, -1.82], ["Al", 0.0, 3.15, -0.03], ["Al", 2.61, 1.57, 0.89], ["Al", -0.02, 1.59, -2.74], ["N", -3.18, -0.03, 0.0], ["In", 0.01, -1.58, -2.76], ["Al", -2.63, 1.57, 0.88], ["Al", -0.01, -1.6, 2.76]], "-1": [["N", -0.72, 0.13, -1.84], ["N", -0.78, 1.66, 0.77], ["N", 2.04, 0.01, -0.01], ["N", -0.62, -1.7, 0.96], ["Al", 2.48, -1.58, 0.87], ["In", 0.0, 1.56, 2.67], ["Al", -2.5, -1.59, 0.89], ["Al", 2.55, -0.01, -1.81], ["Al", -0.03, 3.14, -0.02], ["Al", -2.56, 0.0, -1.82], ["Al", 2.59, 1.57, 0.88], ["Al", -0.05, 1.58, -2.74], ["In", -0.01, -1.56, -2.76], ["Al", -0.04, -1.6, 2.75], ["Al", -2.63, 1.58, 0.88], ["Al", -0.03, -3.19, -0.01]]}}}, "notes": {"on all the methods": ["Charges from +4 to −4 were calculated, in a supercell of 64 atoms whose images lie 9.8 Å apart. There, at one mean-value k-point, away from Γ, VASP relaxed 225 defect structures with PBEsol, and then, with r²SCAN, the best at each charge that the defect held. A relaxation stops, often at its first step in the second functional, once it is predicted to gain under 4 meV more in the first or 8 meV in the second (16 after its first step), and that gain is counted. One that runs out of steps may have up to 50 meV left. The size correction (after Kumagai and Oba) uses a static permittivity of 8.3 to 9.5 by axis. Of the structures in PBEsol, 32 began from random distortions on the reported site, at charges of +3, +2, +1, 0, −1 and −2. Where PBEsol left other forms near the best there, the lowest few were relaxed in r²SCAN too. Last, two in PBEsol began from the best structure of a nearby charge. That stage found no clearly lower state that is counted. Each of three sites of Al had its own search through the charges. The numbers here are for the site Al4, on which the defect costs least in r²SCAN, to within 0.1 eV, in mid-gap. Of the five sites that Al has, only three were calculated.", "The levels on the other sites are only for information, and are from r²SCAN's energies in the first supercell, counted from HSE06's valence-band top. On Al5 it costs 0.01 eV less in mid-gap, and has (+2/+1) at 0.36 eV; (+1/0) at 1.02 eV; (0/−1) at 2.32 eV. On Al1 it costs 0.06 eV less in mid-gap, and has (+2/+1) at 0.29 eV; (+1/0) at 0.93 eV; (0/−1) at 2.23 eV.", "An electron that might trap itself beside it wasn't sought.", "Only the nearest neighbours are listed, so longer bonds may be left out.", "An element's sites are numbered in the order in which the structure lists them.", "Every value leaves out spin–orbit coupling, which in r²SCAN hardly changes the host's gap.", "The host was relaxed with its symmetry kept. On a coarser k-mesh that both codes took, VASP's gap with the supercell's PAW files differs from our DFT code's in HSE06 by −0.011 eV (−0.2%), and in DD-RSH-CAM by −0.041 eV (−0.8%). The conduction-band bottom is set by our DFT code's gap, so depths below it from VASP's cells would change by as much against VASP's own.", "DD-RSH-CAM's share of exact exchange comes from the electronic permittivity in r²SCAN, and wasn't made self-consistent. Fitted to the screening in the random-phase approximation on r²SCAN's bands, its inverse range is 1.43 Å⁻¹.", "The search can still miss a lower structure. In 91 settled defects of a random sample, twelve further random starting structures at each charge that they held lowered the least energy at some Fermi level by over 0.1 eV in 11, in r²SCAN's first supercell. The median of those falls was 0.4 eV (17% of the gap), and the largest 1.9 eV. Counting unstable charges too, 27 of 424 states fell by over 0.1 eV. This record's values include no such further random structures.", "To scale any error here, 0.1 eV is 2.2% of this crystal's gap in HSE06. The tests and other runs of ours that the methods' notes cite mostly used earlier builds of the programs."], "on r²SCAN": ["Aligned by the mean electrostatic potential, HSE06's valence-band top lies 0.63 eV below r²SCAN's, and its conduction-band bottom 0.09 eV above r²SCAN's, whose gap is 3.81 eV with the supercell's settings. Unless it is said below, a deep level stays put while those edges move, so its depth changes by that edge's shift.", "With r²SCAN, VASP also relaxed the states that are stable or nearly so in a larger supercell, of 128 atoms whose images lie 12.0 Å apart, and corrected them likewise. That changed their energies by +0.13 eV at +2, +0.05 eV at +1, +0.02 eV at 0 and +0.02 eV at −1. The results include those changes, while the structures and the relaxation that follows a capture are the first cell's. Any other charge takes the change of the nearest one that was repeated. Counting from the valence-band top, the first cell alone gave (+2/+1) at 0.57 eV; (+1/0) at 1.08 eV; (0/−1) at 2.48 eV.", "At a charge of 0, with four unpaired electrons and 78% of the atoms' spin on one Co, it has 4 N at 1.92 to 1.98 Å, where Al had 4 N at 1.86 to 1.92 Å. At a charge of −1, with three unpaired electrons and 90% of the atoms' spin on one Co, it has 4 N at 1.98 to 2.05 Å, where Al had 4 N at 1.86 to 1.92 Å. At a charge of +1, with five unpaired electrons and 68% of the atoms' spin on one Co, it has 4 N at 1.87 to 1.94 Å, where Al had 4 N at 1.86 to 1.92 Å. At a charge of +2, it has 4 N at 1.77 to 1.86 Å, where Al had 4 N at 1.86 to 1.92 Å.", "By these energies the crystal can't form from N₂ at 1000 K and 1 bar (−1.03 eV for N), so, of the growths that its competing phases allow, the one that needs the least of that gas is taken, whether or not it is the best. These energies put the crystal 45 meV per atom above its competing phases of other formulas, so it is taken as level with them, which narrows the chemical potentials' range or fixes them.", "At a charge of −1 the defect can capture a hole from the valence-band top, which frees 2.47 eV. The atoms then move, by 0.7 amu^½ Å in mass-weighted distance, and give 0.49 eV to phonons, so the emission peaks at 1.99 eV. Of that relaxation, 0.22 eV is the correction for the cell's size, mostly for the ions' polarisation beyond it. The motion and its forces are only those within the cell. By the forces that set off that motion, the phonons' mean energy is 81 meV, and so the Huang–Rhys factor is 6.0. That makes the band 0.47 eV wide at half its height in the cold, and 0.49 eV at 300 K. The two states' parabolas cross 2.0 eV up, which is the classical barrier to capture without light. Any error in HSE06's gap passes into these energies. Stiff modes rule the phonons' mean energy, so the Huang–Rhys factor is a lower bound. This isn't the light of a transition within Co's own d or f shells, which wasn't calculated. In our tests of an earlier version of this method in GaN, emission peaks were 0.15 to 0.9 eV too low, or 4 to 26% of its gap.", "Where Co has a partly filled d or f shell, its levels are less sure, since r²SCAN misplaces such a shell. The spin isn't settled, since in the first supercell, with one unpaired electron the charge of +1 lies only about 0.04 eV higher than with five.", "With the Fermi level at the valence-band top, the formation energy is 2.40 eV at a charge of +4, 15.09 eV at −3 and 21.54 eV at −4. By these runs those charges are never stable, and in a larger cell the defect may not keep them.", "With the Fermi level less than 0.50 eV below the conduction-band bottom its energy is below zero, so it would form until it had pushed the Fermi level back.", "At a charge of +3, where it isn't stable, the last carriers may be the band's own, which only so small a cell holds near the defect. The size correction reaches 1.9 eV in the first supercell, so the energy at a charge of +3 is less sure. The level (+2/+1) lies inside r²SCAN's own valence band, and would leave the gap if it moved with that edge to HSE06's. HSE06 often makes so wide a gap too narrow, by a few tenths of an eV or, in the widest, by over 2 eV, so levels may lie further from one edge or both than is given, and one just inside the true gap may be missed. The edges' error also passes into the formation energies of charged states, and of those with a shallow or localised carrier.", "The chemical potentials rest on energies at 0 K in r²SCAN, by our DFT code, of the elements, the host and any competing phases, each relaxed within its symmetry and searched for lower magnetic states in small cells. Those phases were picked from lists of known and predicted crystals by earlier calculations and learned potentials' estimates, so one may have been missed. Unmeasured cells that seem to be only the host with a little of the guest weren't counted."], "on HSE06": ["Our DFT code then relaxed the perfect cell and 19 of the defect's structures in HSE06, on the same lattice. The perfect cell's atoms moved by up to 0.01 Å, which gained 0.01 eV, and the defect's structures were given the same moves beforehand. The valence-band top and the gap of 4.54 eV are HSE06's by our DFT code for the crystal's own cell, whose atoms were relaxed likewise, but on a k-mesh and with its symmetry kept. That widened the gap by 0.01 eV.", "At each structure's end our DFT code searched for a lower electronic state, with the net spin free. The atoms were held in that search, so it can miss a state that is lower only once they have moved. At a charge of −4 the state that counts is that search's, with opposed moments and no net spin, and lies 0.04 eV below the state with no net spin from which the search began, which is part of its gain on relaxing.", "At a charge of +4 the defect was also relaxed from the structure and spin that it has in DD-RSH-CAM, which gave no clearly lower state that it holds tightly. At a charge of +3 the defect was also relaxed from the structure and spin that it has in DD-RSH-CAM, which gave no clearly lower state that it holds tightly. At a charge of +2 the defect was also relaxed from the structure and spin that it has in DD-RSH-CAM, which gave no clearly lower state that it holds tightly. At a charge of +1 the defect was also relaxed from the structure and spin that it has in DD-RSH-CAM, which gave no clearly lower state that it holds tightly.", "With r²SCAN, VASP also relaxed the states that are stable or nearly so in a larger supercell, of 128 atoms whose images lie 12.0 Å apart, and corrected them likewise. That changed their energies by +0.13 eV at +2, +0.05 eV at +1, +0.02 eV at 0 and +0.02 eV at −1. HSE06 wasn't run in that cell, and its energies at those charges are given the same changes. Any other charge takes the change of the nearest one that was repeated.", "As the Fermi level rises through the gap, the defect's charge goes from +1 to 0, then −1. (+1/0) lies 0.43 eV above the valence-band top and 4.11 eV below the conduction-band bottom. (0/−1) lies 2.06 eV above the valence-band top and 2.48 eV below the conduction-band bottom.", "Counting from the valence-band top, the study from r²SCAN's energies, in HSE06's gap of 4.53 eV on r²SCAN's structure, has (+2/+1) at 0.50 eV; (+1/0) at 1.05 eV; (0/−1) at 2.47 eV.", "At a charge of 0, with four unpaired electrons and 75% of the atoms' spin on one Co, it has 4 N at 1.91 to 1.97 Å, where Al had 4 N at 1.86 to 1.92 Å. At a charge of +1, with five unpaired electrons and 63% of the atoms' spin on one Co, it has 4 N at 1.86 to 1.93 Å, where Al had 4 N at 1.86 to 1.92 Å. At a charge of −1, with three unpaired electrons and 86% of the atoms' spin on one Co, it has 4 N at 1.99 to 2.06 Å, where Al had 4 N at 1.86 to 1.92 Å.", "In HSE06 some of the charge is in a band at a charge of +4 and +3, so those are left out.", "The defect's own relaxation in HSE06 gained 0.04 eV at +2, 0.01 eV at +1, 0.01 eV at 0, 0.01 eV at −1, 0.03 eV at −2, 0.03 eV at −3 and 0.09 eV at −4.", "At a charge of 0 the defect can capture an electron from the conduction-band bottom, which frees 2.48 eV. The atoms then move, by 0.7 amu^½ Å in mass-weighted distance, and give 0.59 eV to phonons, so the emission peaks at 1.88 eV. Of that relaxation, 0.24 eV is the correction for the cell's size, mostly for the ions' polarisation beyond it. The motion and its forces are only those within the cell. By the forces that set off that motion, the phonons' mean energy is 86 meV, and so the Huang–Rhys factor is 6.9. That makes the band 0.53 eV wide at half its height in the cold, and 0.55 eV at 300 K. The two states' parabolas cross 1.5 eV up, which is the classical barrier to capture without light. Any error in HSE06's gap passes into these energies. Stiff modes rule the phonons' mean energy, so the Huang–Rhys factor is a lower bound. This isn't the light of a transition within Co's own d or f shells, which wasn't calculated. This hybrid's light, as it's calculated here, wasn't checked against measurement.", "Where Co has a partly filled d or f shell, its levels are less sure, since its starting structures and spins come from semilocal functionals, and a hybrid too can misplace such a shell.", "HSE06 often makes so wide a gap too narrow, by a few tenths of an eV or, in the widest, by over 2 eV, so levels may lie further from one edge or both than is given, and one just inside the true gap may be missed.", "The search can miss holes that are trapped on separate anions, and the hybrid was given a further start for them only where its notes say so, on one choice of atoms. So a state with several holes may lie lower than any here, by some tenths of an eV or more, which would move or add levels on the valence band's side."], "on DD-RSH-CAM": ["Our DFT code then relaxed the perfect cell and 16 of the defect's structures in DD-RSH-CAM, on the same lattice. The perfect cell's atoms moved by up to 0.01 Å, which gained 0.01 eV, and the defect's structures were given the same moves beforehand. The valence-band top and the gap of 5.22 eV are DD-RSH-CAM's by our DFT code for the crystal's own cell, whose atoms were relaxed likewise, but on a k-mesh and with its symmetry kept. That widened the gap by 0.01 eV. DD-RSH-CAM's share of exact exchange falls from 100% at short range to 22% at long range, which is the inverse of the crystal's electronic permittivity, and is half way between at 0.3 Å.", "At each structure's end our DFT code searched for a lower electronic state, with the net spin free. The atoms were held in that search, so it can miss a state that is lower only once they have moved. At a charge of +4 the state that counts is that search's, with two unpaired electrons, and lies 2.39 eV below the state with no net spin from which the search began, which is part of its gain on relaxing. At a charge of +2 the state that counts is that search's, with two unpaired electrons, and lies 1.71 eV below the state with no net spin from which the search began, which is part of its gain on relaxing. At a charge of −4 the state that counts is that search's, with two unpaired electrons, and lies 1.54 eV below the state with no net spin from which the search began, which is part of its gain on relaxing.", "At a charge of +2 the defect was also relaxed from the structure and spin that it has in HSE06, which gave no clearly lower state that it holds tightly.", "With r²SCAN, VASP also relaxed the states that are stable or nearly so in a larger supercell, of 128 atoms whose images lie 12.0 Å apart, and corrected them likewise. That changed their energies by +0.13 eV at +2, +0.05 eV at +1, +0.02 eV at 0 and +0.02 eV at −1. DD-RSH-CAM wasn't run in that cell, and its energies at those charges are given the same changes. Any other charge takes the change of the nearest one that was repeated.", "As the Fermi level rises through the gap, the defect's charge goes from +1 to 0, then −1. (+1/0) lies 0.45 eV above the valence-band top and 4.76 eV below the conduction-band bottom. (0/−1) lies 2.41 eV above the valence-band top and 2.81 eV below the conduction-band bottom.", "Counting from the valence-band top, the study from r²SCAN's energies, in HSE06's gap of 4.5 eV, has (+2/+1) at 0.50 eV; (+1/0) at 1.05 eV; (0/−1) at 2.47 eV. That puts (+2/+1) 4.03 eV, (+1/0) 3.48 eV and (0/−1) 2.06 eV below HSE06's conduction-band bottom.", "At a charge of 0, with four unpaired electrons and 82% of the atoms' spin on one Co, it has 4 N at 1.91 to 1.98 Å, where Al had 4 N at 1.86 to 1.92 Å. At a charge of +1, with three unpaired electrons and 78% of the atoms' spin on one Co, it has 4 N at 1.90 to 1.95 Å, where Al had 4 N at 1.86 to 1.92 Å. At a charge of −1, with three unpaired electrons and 91% of the atoms' spin on one Co, it has 4 N at 2.01 to 2.08 Å, where Al had 4 N at 1.86 to 1.92 Å.", "The defect's own relaxation in DD-RSH-CAM gained 2.48 eV at +4, 0.90 eV at +3, 1.80 eV at +2, 0.09 eV at +1, 0.01 eV at 0, 0.03 eV at −1, 0.27 eV at −2, 0.51 eV at −3 and 1.68 eV at −4.", "At a charge of 0 the defect can capture an electron from the conduction-band bottom, which frees 2.81 eV. The atoms then move, by 0.8 amu^½ Å in mass-weighted distance, and give 0.74 eV to phonons, so the emission peaks at 2.07 eV. Of that relaxation, 0.25 eV is the correction for the cell's size, mostly for the ions' polarisation beyond it. The motion and its forces are only those within the cell. By the forces that set off that motion, the phonons' mean energy is 88 meV, and so the Huang–Rhys factor is 8.4. That makes the band 0.60 eV wide at half its height in the cold, and 0.62 eV at 300 K. The two states' parabolas cross 1.4 eV up, which is the classical barrier to capture without light. Any error in DD-RSH-CAM's gap passes into these energies. Stiff modes rule the phonons' mean energy, so the Huang–Rhys factor is a lower bound. This isn't the light of a transition within Co's own d or f shells, which wasn't calculated. This hybrid's light, as it's calculated here, wasn't checked against measurement.", "Where Co has a partly filled d or f shell, its levels are less sure, since its starting structures and spins come from semilocal functionals, and a hybrid too can misplace such a shell."]}, "run_times": ["HSE06 single point, with a search for lower states, in our DFT code, 2 runs (64 atoms): 89 to 196 s each on 8 vCPUs (AMD EPYC, Intel Xeon).", "HSE06 relaxation, with a search for lower states, in our DFT code, 20 runs (64 atoms): 68 to 3,318 s each on 8 vCPUs (AMD EPYC, Intel Xeon).", "HSE06 band edges of the host in our DFT code (16 atoms): 20 s on 16 vCPUs (AMD EPYC).", "HSE06 relaxation of the host's own cell in our DFT code (16 atoms): 82 s on 8 vCPUs (Intel Xeon).", "HSE06 band edges of the host in our DFT code (16 atoms): 69 s on 8 vCPUs (Intel Xeon).", "DD-RSH-CAM single point, with a search for lower states, in our DFT code, 2 runs (64 atoms): 201 to 518 s each on 8 vCPUs (AMD EPYC, Intel Xeon).", "DD-RSH-CAM relaxation, with a search for lower states, in our DFT code, 18 runs (64 atoms): 85 to 4,251 s each on 8 vCPUs (AMD EPYC, Intel Xeon).", "DD-RSH-CAM band edges of the host in our DFT code (16 atoms): 29 s on 16 vCPUs (AMD EPYC).", "DD-RSH-CAM relaxation of the host's own cell in our DFT code (16 atoms): 123 s on 8 vCPUs (Intel Xeon).", "DD-RSH-CAM band edges of the host in our DFT code (16 atoms): 55 s on 8 vCPUs (Intel Xeon).", "HSE06 single point of a reference in our DFT code, 2 runs (1 to 2 atoms): 12 to 349 s each on 8 vCPUs (AMD EPYC).", "r²SCAN single point, with a search for lower states, in our DFT code, 5 runs (64 atoms): 17 to 116 s each on 8 vCPUs (AMD EPYC, Intel Xeon).", "r²SCAN single point of a reference in our DFT code, 2 runs (1 to 2 atoms): 3 to 28 s each on 8 vCPUs (AMD EPYC)."]}